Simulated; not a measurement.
{"formula": "CuAlTe2", "space_group": "I-42d", "property": "relaxed structure and ground state", "method": {"name": "optB88-vdW", "program": "VASP 6.6.1", "in_general": "The crystal is relaxed with density functional theory in VASP, a plane-wave PAW code, using optB88-vdW, a nonlocal van der Waals functional, with spin. DFT starts from a learned potential's guess (PET-MAD or PET-OMat) where that lies near the starting structure, and from the starting structure too where the guess goes far. A few collinear magnetic orders are tried wherever a moment survives, and the relaxation keeps the starting symmetry unless such an order lowers it. All this is at 0 K, for perfectly ordered crystals, without zero-point energy, spin–orbit coupling or a Hubbard U. VASP gives the energies, forces and stresses, and our own optimiser moves the atoms and the cell, with the stress corrected for the finite cutoff.", "caveats": ["Spin–orbit coupling, which is left out, may narrow this gap. In our tests on 257 tellurides, pooled over methods from PBE and r²SCAN to hybrids and G₀W₀, it took 0.2 eV off the gap in the median, and up to 0.6."]}, "values": {"volume_Å3_per_atom": 28.04, "density_g_per_cm3": 5.12, "formation_energy_eV_per_atom": -0.371, "band_gap_eV": 1.01, "least_direct_gap_eV": 1.01, "magnetic_order": "none"}, "structure": {"cell": {"a": 6.089, "c": 12.099}, "sites": [["Cu", "4a", 0, 0, 0], ["Al", "4b", 0, 0, 0.5], ["Te", "8d", 0.2418, 0.25, 0.125]], "relaxed_in": "optB88-vdW", "starting_structure": "a calculated one from the Materials Project", "before_relaxation": {"space_group": "I-42d", "cell": {"a": 6.035, "c": 12.012}, "sites": [["Cu", "4a", 0, 0, 0], ["Al", "4b", 0, 0, 0.5], ["Te", "8d", 0.2416, 0.25, 0.125]]}}, "measured": ["Measured at an unlisted temperature: a = 5.976 Å and c = 11.804 Å (Hahn et al., Zeitschrift für anorganische und allgemeine Chemie 271, 153, 1953; COD 1542203). The relaxed volume is 6.4% larger. Only the cell is compared, since that entry's coordinates are uncertain."], "notes_on_the_results": {"notes": ["Relaxed CuAlTe₂: space group I-42d, 8 atoms in the primitive cell, 28.04 Å³ per atom, 5.12 g/cm³", "Neighbours: Cu has 4 Te at 2.60 Å [CuTe₄ tetrahedron]. Al has 4 Te at 2.66 Å [AlTe₄ tetrahedron]. Te has 2 Cu at 2.60 Å and 2 Al at 2.66 Å.", "Formation energy: −0.371 eV per atom, from fcc Cu (space group Fm-3m), fcc Al (space group Fm-3m) and trigonal Te (space group P3_121).", "Magnetism: no moments survive from a start with parallel spins.", "Band gap (optB88-vdW): 1.01 eV, direct, at Γ. Spin–orbit coupling, which is left out, may narrow this gap. In our tests on 257 tellurides, pooled over methods from PBE and r²SCAN to hybrids and G₀W₀, it took 0.2 eV off the gap in the median, and up to 0.6."]}, "run_times": {"this_calculation": ["VASP, optB88-vdW single point, 2 runs (8 atoms): 25 s (3×3×3 k-mesh, spin-polarised, light settings) and 32 s (5×5×5 k-mesh) on 16 vCPUs (AMD EPYC).", "The learned potential PET-OMat, finite-difference Hessian to precondition DFT's relaxation (8 atoms): 9 s on 4 vCPUs (Intel Xeon).", "VASP, optB88-vdW relaxation (8 atoms, 75 k-points, 3 steps): 51 s on 16 vCPUs (AMD EPYC).", "VASP, optB88-vdW single point with band energies (8 atoms, 75 k-points, bands at 62 k-points): 57 s on 16 vCPUs (AMD EPYC).", "Together these used 45 vCPU-minutes."]}}